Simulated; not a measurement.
{"formula": "VP2O7", "space_group": "P2_1", "property": "electronic permittivity and Born charges", "method": {"name": "HSE06 perturbation theory, with the ions held, on the structure from r²SCAN+U (U = 1 eV on V), in its magnetic order", "program": "dft", "known_error": "In our tests of HSE06 on 15 magnetic insulators, beside four in which it gave no value or didn't finish, the electronic permittivity was typically 6% from the measured one, and no crystal's mean error was much over 10%, except in two compounds of Eu, whose values were 20 and 51% too high."}, "notes": ["The indices and the reflectance, at normal incidence, hold well below the gap and above the vibrations, and the polarisability is by Clausius and Mossotti's relation. A single permittivity is a mean over directions, and the single index and the reflectance follow from the mean electronic permittivity. The principal indices are listed lowest first, and the birefringence is their spread.", "Tensors have x along a and y in the plane of a and b, and a Born tensor is that of the atom at its site's listed position, with a row for each direction of the field. An element's sites are numbered in the structure's order.", "The structure's stability wasn't tested in HSE06.", "The remaining notes are on the crystal's structure and ground state.", "r²SCAN+U can choose the wrong magnetic order, or give one to a crystal that really has none.", "A U can give moments to a compound with one d electron that really has none, as it does the metal SrVO₃, and VO₂, whose ions really pair."], "caution": "Some of these results are doubtful; see the notes after them.", "structure": {"cell": {"a": 4.803, "b": 7.908, "c": 6.891, "beta": 105.98}, "sites": [["V", "2a", 0.2122, 0, 0.2263], ["P", "2a", 0.2335, 0.2689, 0.602], ["P", "2a", 0.3927, 0.6822, 0.0094], ["O", "2a", 0.0294, 0.8251, 0.3296], ["O", "2a", 0.1358, 0.1669, 0.4111], ["O", "2a", 0.1559, 0.5511, 0.9634], ["O", "2a", 0.2799, 0.8604, 0.0145], ["O", "2a", 0.4111, 0.1391, 0.7687], ["O", "2a", 0.4117, 0.1721, 0.1317], ["O", "2a", 0.4257, 0.4189, 0.5903]], "relaxed_in": "r²SCAN+U (U = 1 eV on V)", "starting_structure": "a measured one from the Crystallography Open Database"}, "values": {"electronic_permittivity": 3.34, "refractive_index": 1.83, "principal_refractive_indices": [1.747, 1.828, 1.903], "birefringence": 0.156, "reflectance_below_the_gap": 0.086, "electronic_polarisability_Å3_per_formula_unit": 13.2, "electronic_permittivity_tensor": [[3.56, 0, -0.17], [0, 3.34, 0], [-0.17, 0, 3.11]], "born_charges_e": [{"site": "V", "mean": 5.68, "tensor": [[6.24, 1.14, -0.28], [-0.75, 5.86, 0.06], [-0.76, -0.08, 4.94]]}, {"site": "P1", "mean": 4.68, "tensor": [[4.93, 0.06, -0.68], [-0.64, 4.39, 1.35], [0.23, 0.97, 4.71]]}, {"site": "P2", "mean": 4.48, "tensor": [[5.15, 0.11, -0.32], [-0.88, 4.38, 1.56], [-0.2, 1.63, 3.91]]}, {"site": "O1", "mean": -2.38, "tensor": [[-3.47, -1.68, 1.07], [-1.4, -2.25, 0.84], [0.83, 0.74, -1.43]]}, {"site": "O2", "mean": -2.24, "tensor": [[-1.22, 0.34, 0.56], [0.41, -2.39, -1.94], [0.32, -1.84, -3.11]]}, {"site": "O3", "mean": -2.08, "tensor": [[-2.94, -1.0, -0.97], [-0.9, -1.73, -0.78], [-0.99, -0.9, -1.57]]}, {"site": "O4", "mean": -2.04, "tensor": [[-1.61, 0.78, 0.53], [1.0, -2.92, -1.07], [0.61, -1.28, -1.58]]}, {"site": "O5", "mean": -1.85, "tensor": [[-1.43, 0.13, -0.6], [0.2, -1.41, 0.65], [-0.65, 0.5, -2.7]]}, {"site": "O6", "mean": -2.28, "tensor": [[-3.01, -1.15, 1.27], [-1.28, -2.03, 1.02], [1.21, 0.87, -1.79]]}, {"site": "O7", "mean": -1.97, "tensor": [[-2.63, -1.19, -0.58], [-0.91, -1.91, -0.54], [-0.61, -0.55, -1.38]]}]}, "ground_state": {"method": "r²SCAN+U", "program": "dft", "energy_above_hull_meV_per_atom": 0, "magnetic_order": "ferromagnetic", "kind_of_order_is_decided_in_this_method": false}, "notes_on_the_results": {"notes": ["Where the gap without exact exchange is narrow or closed, as it is here, HSE06's electronic permittivity can be far off.", "The remaining notes are on the crystal's structure and ground state.", "The magnetic order is undecided, since the lowest states are too close to rank with confidence.", "The gap depends on the order: in r²SCAN+U and on the same k-points, another state, with opposed spins and no net moment, has a gap that is 0.26 eV wider."]}, "run_times": {"this_property": ["HSE06 single point (20 atoms, 36 k-points, spin-polarised): 7.3 min on 16 vCPUs (AMD EPYC).", "HSE06 DFPT permittivity and Born charges with their ground state (20 atoms, 36 k-points, further k-points of its own for the field's response, spin-polarised): 5.2 min on 32 vCPUs (AMD EPYC).", "Together these used 4.7 vCPU-hours."]}}